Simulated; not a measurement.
{"formula": "Ti3NbN4", "space_group": "Pm-3m", "property": "electric field gradients and quadrupole couplings", "method": {"name": "r²SCAN", "program": "dft", "known_error": "In our tests on 74 crystals, 83 quadrupole couplings of various elements lay typically 10% from the measured ones, and within 25% four times in five, though small ones can be far off."}, "notes": ["The gradients are for atoms at rest. Vzz is the tensor's principal value of largest size. A coupling is the size of eQVzz/h, for the isotope's tabulated quadrupole moment Q (Stone, IAEA, INDC(NDS)-0833, 2021). A site's number counts its element's sites in the structure's order."], "caution": "Some of these results are doubtful; see the notes after them.", "structure": {"cell": {"a": 4.285}, "sites": [["Ti", "3c", 0, 0.5, 0.5], ["Nb", "1a", 0, 0, 0], ["N", "1b", 0.5, 0.5, 0.5], ["N", "3d", 0.5, 0, 0]], "relaxed_in": "r²SCAN", "starting_structure": "an ordered model of a disordered alloy, made by putting other elements into a structure from the Materials Project or the Crystallography Open Database and relaxing it with the learned potential PET-OMat"}, "values": {"sites": {"Ti": {"Vzz_1e21_V_per_m2": -0.32, "asymmetry": 0.0, "isotope": "49Ti", "quadrupole_coupling_size_MHz": 1.93, "highest_NQR_line_MHz": 0.414}, "Nb": {"Vzz_1e21_V_per_m2": 0.0}, "N1": {"Vzz_1e21_V_per_m2": 0.0}, "N2": {"Vzz_1e21_V_per_m2": -0.62, "asymmetry": 0.0, "Vzz_axis": "along ⟨100⟩ (towards a neighbouring Nb)", "isotope": "14N", "quadrupole_coupling_size_MHz": 0.308, "highest_NQR_line_MHz": 0.231}}}, "ground_state": {"method": "r²SCAN", "program": "dft", "energy_above_hull_meV_per_atom": 61, "magnetic_order": "none"}, "notes_on_the_results": {"notes": ["By Löwdin's projections, N2's p orbital along the axis of Vzz holds 1.44 electrons, and the two across it 1.42 each on average. These counts move charge from anions to cations, so they compare only between sites with like neighbours, and to about 0.03 electron. In our tests an imbalance of under 0.2 electron followed the gradient poorly.", "At Ti, a coarser mesh of k-points may change the gradient by up to a quarter, or by 0.04 × 10²¹ V/m² where it is small."]}, "run_times": {"this_property": ["r²SCAN single point with electric field gradients, 2 runs (8 atoms): 8 s (2,916 k-points) and 9 s (5,324 k-points) on 4 vCPUs (AMD EPYC).", "r²SCAN single point (8 atoms, 1,024 k-points): 6 s on 4 vCPUs (AMD EPYC).", "Together these used 92 vCPU-seconds."]}}